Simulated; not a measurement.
{"property": "adsorption energy", "adsorbate": "Pt(MeCp)Me3", "adsorbate_name": "trimethyl(methylcyclopentadienyl)platinum", "adsorbate_formula": "C9H16Pt", "surface": "bare Rh(111)", "series": ["Adsorption of Pt(MeCp)Me3 on the close-packed faces of bare metals, changing the metal"], "definition": "The energy of the slab with one adsorbate, less those of the relaxed clean slab and the free adsorbate, so that a negative one means binding. It has no zero-point, thermal or spin–orbit term.", "method": "Plane-wave PAW DFT in our DFT code, with a dipole correction and Gaussian smearing of 0.2 eV, extrapolated to none. r²SCAN+rVV10 relaxed the slabs at a cutoff of 570 eV with a shifted 2×2 mesh, and their energies are single points with a Γ-centred 3×3 mesh. rev-vdW-DF2 and vdW-DF2 each relaxed the lowest structure and its references again, with no search of its own (so a looser form may be lower in it) and with the slab scaled to its own lattice, at 510 eV (570 for vdW-DF2). VASP 6.6.1 repeated the main single points at 600 eV, from two starts of the spins and with a free moment. Its slabs had real-space projectors, and each of their starts began with a rough run in RPBE. In at least one of VASP's single points the second start didn't finish, so the first was taken. The free adsorbate is in a box, at Γ with 0.01 eV of smearing, relaxed from a conformer that the learned potential OrbMol chose. Our DFT code's cutoffs are the middle of a smooth edge, and its single points have its search for lower electronic states. The slab's runs have no spin, though r²SCAN+rVV10 would lower the clean one's free energy at this smearing by 0.10 eV by making it magnetic, which is probably an artefact.", "slab": "The slab was cut from the bulk crystal, with 4 atomic layers. The lowest 2 are held at the bulk's places. Its cell has 64 Rh, and one adsorbate on one side, which is 1.01 per nm².", "search": "The learned potential PET-MAD with D3 and another learned potential proposed poses from 240 starts and 48 further moves. DFT took a few steps in 12 trials, and went on to relax 3. The search was for the whole molecule, and didn't look for its reactions, whose products may lie much lower. A further search with PET-MAD, from 80 more starts, let the molecule's ligands slip on its metal, and DFT's trials include its best whole poses. Starts were put in contact, so a barrier may lie between the gas and a structure here.", "known_errors": "Against 16 measured energies of NH₃ and small organic molecules on Cu, Ag, Au and Pt, r²SCAN+rVV10 failed our check. It missed them by 0.22 eV on average (31% of their mean), always binding too strongly, and changes between like cases by 0.22 eV (42%). The other methods' errors in the energies were 11% in rev-vdW-DF2, 34% in vdW-DF2 and 55% in RPBE (4 cases). None of those adsorbates had Pt. Against the RPA on its own structures, on Cu, Ru, Mo and TiN, r²SCAN+rVV10 bound molecules more strongly by 0.42 eV on average (44%, in 38 cases), and atoms and radicals by 0.45 eV (12%, in 17). rev-vdW-DF2 did so by 21% and 13%. In 70 random cases, two searches that were at least as thorough as this one differed by over 0.05 eV in five (by up to 1.2 eV, or about 50%), and in a sixth only one of them found a minimum with the molecule whole. So a lower structure is missed in a few per cent or more. In 25 cases, 1.3 to 2 times the area moved the energy by 0.02 eV on average (1%), and 0.19 at most. On ten metallic faces two more held layers moved CO's and O's energies by 0.06 eV on average (2%), and by 0.13 at most.", "notes": ["A ligand has slipped or loosened, so that 4 of the molecule's 8 Pt–C bonds are still near a normal length."], "doubts": ["Some of these results are doubtful; see the notes after them."], "adsorption_energy_eV": {"r²SCAN+rVV10": -2.95, "rev-vdW-DF2": -2.47, "vdW-DF2": null, "r²SCAN+rVV10 in VASP": null}, "why_null": {"vdW-DF2": "It didn't keep this form in that functional. It is split into C3H9Pt (bonded to the surface's Rh) and C6H7 (bonded to the surface's Rh). Within the adsorbate 5 Pt–C bonds opened.", "r²SCAN+rVV10 in VASP": "VASP's clean slab ended magnetic, and so in another state."}, "agreement": "The 2 functionals agree on the sign. They span 0.48 eV, or 16% of r²SCAN+rVV10's value.", "in_r²SCAN+rVV10": {"geometry": {"about": "A bond here is a distance within 0.4 Å of the sum of two covalent radii, or 0.3 Å with H.", "binding": "Its Pt is bonded to 3 Rh of the surface; 5 of its C are each bonded to 1 Rh of the surface; 1 of its H is bonded to 1 Rh of the surface. Within the adsorbate 4 Pt–C bonds opened.", "bonds_to_the_surface": {"adsorbate Pt (which had bonds to 8 C) to surface Rh": {"ang": [2.57, 2.74, 2.86], "bond_index_ICOBI": [0.24, 0.14, 0.17]}, "adsorbate C (which had bonds to 3 C and 1 Pt) to surface Rh": {"ang": [2.12], "bond_index_ICOBI": [0.54]}, "adsorbate C (which had bonds to 2 C, 1 H and 1 Pt) to surface Rh": {"ang": [2.13, 2.16, 2.18], "bond_index_ICOBI": [0.51, 0.44, 0.36]}, "adsorbate C (which had bonds to 3 H and 1 Pt) to surface Rh": {"ang": [2.29], "bond_index_ICOBI": [0.26]}, "adsorbate H (which had bonds to 1 C) to surface Rh": {"ang": [1.88], "bond_index_ICOBI": [0.07]}}, "height_of_its_lowest_C_over_the_outermost_Rh_ang": 2.03, "its_most_changed_bonds_free_and_adsorbed_ang": {"Pt–C": [[2.332, 4.493], [2.328, 4.431], [2.349, 3.264], [2.325, 3.217]], "C–C": [[1.428, 1.521], [1.421, 1.495], [1.431, 1.5], [1.434, 1.464]], "C–H": [[1.091, 1.182], [1.079, 1.101], [1.079, 1.093], [1.09, 1.1]]}, "largest_move_in_the_slab_but_for_H_ang": {"Rh": 0.17}, "shortest_distance_to_its_periodic_images_ang": 2.61}, "parts_of_the_energy_eV": {"straining_the_slab": 0.32, "straining_the_adsorbate": 4.62, "between_its_periodic_images_without_the_slab": -0.04, "joining_the_two_in_those_shapes": -7.85}, "rVV10's_term_within_the_whole_eV": -1.24, "bader_charges_e": {"net_on_the_adsorbate's_atoms": -0.32, "at_its_closest_bonds_before_and_after": {"adsorbate C (which had bonds to 3 C and 1 Pt)": [-0.06, -0.07], "adsorbate C (which had bonds to 2 C, 1 H and 1 Pt)": [-0.12, -0.1], "adsorbate Pt (which had bonds to 8 C)": [0.55, 0.35], "adsorbate C (which had bonds to 3 H and 1 Pt)": [-0.07, -0.26]}}, "dipole_of_the_free_adsorbate_debye": 1.8, "work_function_clean_and_covered_eV": [5.23, 4.24], "d_band_centre_of_the_clean_site_from_the_fermi_level_eV": {"Rh": -1.91}, "other_relaxed_structures": [{"binding": "Its Pt is bonded to 3 Rh of the surface; 5 of its C are each bonded to 1 Rh of the surface; 1 of its H is bonded to 1 Rh of the surface. Within the adsorbate 4 Pt–C bonds opened.", "closest_bonds": ["adsorbate Pt (which had bonds to 8 C) to surface Rh, 2.61 Å", "adsorbate Pt (which had bonds to 8 C) to surface Rh, 2.63 Å"], "energy_from_the_same_zero_eV": -2.48}, {"binding": "5 of its C are each bonded to 1 Rh of the surface.", "closest_bonds": ["adsorbate C (which had bonds to 2 C, 1 H and 1 Pt) to surface Rh, 2.17 Å", "adsorbate C (which had bonds to 2 C, 1 H and 1 Pt) to surface Rh, 2.18 Å"], "energy_from_the_same_zero_eV": -1.8}], "structure": {"about": "In Å, from the slab's nearest atom, with z along the outward normal.", "cell_ang": [[10.714, 0.0, 0.0], [-5.357, 9.279, 0.0], [0.0, 0.0, 27.0]], "adsorbate": ["Pt 1.64 -0.58 2.12", "C 3.77 -0.97 2.47", "C 4.43 -2.27 2.03", "C 4.04 -3.54 2.75", "C 5.89 -2.00 1.92", "C 6.06 -0.55 1.97", "C 4.79 0.08 2.11", "H 3.72 -0.99 3.57", "H 2.98 -3.78 2.60", "H 4.21 -3.43 3.83", "H 4.63 -4.39 2.40", "H 6.59 -2.65 2.46", "H 7.01 -0.08 2.24", "H 4.68 1.09 2.47", "C 1.28 -1.78 3.79", "H 0.91 -2.73 3.40", "H 0.53 -1.32 4.43", "H 2.20 -1.94 4.36", "C -0.49 -0.30 2.22", "H -0.94 -1.25 2.52", "H -1.24 0.11 1.41", "H -0.65 0.47 2.98", "C 1.91 0.94 3.50", "H 2.32 1.77 2.92", "H 0.96 1.22 3.94", "H 2.61 0.64 4.28"], "nearest_atoms_of_the_slab": ["Rh 0.00 0.00 0.00", "Rh 3.98 -2.37 -0.03", "Rh 6.65 -2.36 -0.04", "Rh -2.72 0.00 -0.15", "Rh 5.31 0.04 0.02", "Rh 2.69 -0.01 -0.16", "Rh 5.34 -4.68 -0.16", "Rh -1.37 2.34 -0.15", "Rh 1.31 -2.36 -0.10", "Rh 2.64 -4.65 -0.15", "Rh -1.38 -2.37 -0.15", "Rh 3.99 2.34 -0.15", "Rh 1.32 2.32 -0.14", "Rh 6.67 2.34 -0.15", "Rh 8.02 -4.65 -0.14", "Rh -1.36 0.74 -2.27"]}}, "as_the_other_functionals_relaxed_it": {"rev-vdW-DF2": {"lattice_longer_by_percent": 0.6, "bond_from_its_Pt_to_Rh_ang": 2.58}}, "orbital_levels_from_the_vacuum_eV": {"about": "An empty level within 1.2 eV of the vacuum is left out.", "r²SCAN+rVV10": {"free_adsorbate": {"highest_filled": -5.28}}}, "notes_on_the_results": {"doubts": ["In VASP, the clean slab may be in another magnetic state, with a net 0.7 μB against our DFT code's 0.0.", "It counts as whole, but has 4 Pt–C bonds stretched by over 18%, and so has gone part of the way to a reaction."]}, "runs_below": "They are those on the slab with its adsorbate, and any that ran out of memory. The references' had like inputs, and are left out with their warnings. The first steps were stopped after six on purpose, which our DFT code can call a failure.", "run_times": ["relaxations with a learned potential, and not DFT (90 atoms): 14 s on one shared H100.", "search for poses with the learned potential PET-MAD-S 1.6.0 and D3, 2 runs (90 atoms): 947 to 1,451 s each on 16 vCPUs (AMD EPYC, Intel Xeon).", "r²SCAN+rVV10 first steps from several poses in our DFT code, 3 runs (90 atoms): 809 to 1,647 s each on 8 vCPUs (AMD EPYC, Intel Xeon).", "r²SCAN+rVV10 relaxation in our DFT code, 3 runs (90 atoms): 731 to 1,000 s each on 8 vCPUs (AMD EPYC, Intel Xeon).", "run in our DFT code that needed more memory: 829 s on 8 vCPUs (Intel Xeon).", "r²SCAN+rVV10 single point in our DFT code (90 atoms): 1,080 s on 16 vCPUs (Intel Xeon).", "r²SCAN+rVV10 single point in our DFT code, 2 runs (90 atoms): 612 to 877 s each on 8 vCPUs (Intel Xeon).", "rev-vdW-DF2 relaxation in our DFT code (90 atoms): 279 s on 8 vCPUs (Intel Xeon).", "rev-vdW-DF2 single point in our DFT code (90 atoms): 315 s on 8 vCPUs (Intel Xeon).", "vdW-DF2 relaxation in our DFT code (90 atoms): 933 s on 8 vCPUs (AMD EPYC).", "vdW-DF2 single point in our DFT code (90 atoms): 199 s on 8 vCPUs (Intel Xeon)."]}